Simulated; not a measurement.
{"formula": "Sr2FeGeN", "space_group": "P2_1/m", "property": "plasma frequency and Fermi velocity", "method": {"name": "r²SCAN", "program": "The DFT code and BoltzTraP2 26.3.1", "known_error": "In our tests on 28 metals, its plasma frequencies missed the measured ones by 13% in the median and were mostly too high, most of all in the magnets Fe and FeSn, at 1.7 and 2.6 times the measured."}, "notes": ["BoltzTraP2 interpolated the bands from 686 irreducible k-points. The sums over the Fermi surface are at 300 K, without spin–orbit coupling. The plasma frequency is Drude's, unscreened. All electrons are taken to have one mean free path λ, which isn't calculated. Correlations that make electrons heavier are left out.", "These are the figures of the magnetic order that is given, and can change much with that order.", "The remaining notes are on the crystal's structure and ground state.", "r²SCAN can give a metal moments that are too large, or that the real one lacks, and can choose the wrong order.", "r²SCAN puts the magnetic metals Cr, Fe and Co too low in energy beside many of their compounds, so this crystal's energy above the hull may be too high."], "caution": "Some of these results are doubtful; see the notes after them.", "structure": {"cell": {"a": 6.604, "b": 4.069, "c": 9.204, "beta": 111.35}, "sites": [["Sr", "2e", 0.1756, 0.25, 0.3792], ["Sr", "2e", 0.7534, 0.25, 0.9697], ["Fe", "2e", 0.2324, 0.25, 0.7521], ["Ge", "2e", 0.6204, 0.25, 0.2988], ["N", "2e", 0.0266, 0.25, 0.8299]], "relaxed_in": "r²SCAN", "starting_structure": "a calculated one from the Alexandria database"}, "values": {"plasma_frequency_eV": 2.33, "rms_fermi_velocity_1e5_m_per_s": 5.33, "resistivity_times_mean_free_path_1e-16_ohm_m2": 52.6, "lowest_plasma_frequency_eV": 0.17, "highest_plasma_frequency_eV": 4.02, "resistivity_times_mean_free_path_along_best_axis_1e-16_ohm_m2": 17.9, "resistivity_times_mean_free_path_along_worst_axis_1e-16_ohm_m2": null}, "ground_state": {"method": "r²SCAN", "program": "dft", "energy_above_hull_meV_per_atom": 73, "magnetic_order": "antiferromagnetic"}, "notes_on_the_results": {"notes": ["The plasma frequency is 4.02 eV along b, 0.39 along a and 0.17 normal to the ab plane, with a root mean square of 2.33. On their own k-mesh, these sums have 0.17 states per eV and atom at the Fermi level.", "The resistivity times λ is 17.9 × 10⁻¹⁶ Ω m² along b, 1000 at 2° from a and 7800 at 2° from the normal to the ab plane, with a harmonic mean of 52.6. A product of over 999 isn't given as a value, since it is only rough, and the k-mesh's noise can make it far too low.", "A plasma frequency under 0.2 eV may be mostly the k-mesh's noise.", "Its free electrons move almost only along one direction. Such a metal often opens a gap by a Peierls distortion, which needs a larger cell or less symmetry than the relaxation allows."]}, "run_times": {"this_property": ["r²SCAN single point with band energies, 5 runs (10 atoms, 384 k-points, spin-polarised): from 38 s (bands at 98 k-points) to 2.0 min (bands at 320 k-points) on 16 vCPUs, summing to 6.2 min.", "BoltzTraP2, band interpolation and Boltzmann transport, 3 runs (10 atoms, 8 bands): from 4 s (98 irreducible k-points) to 5 s (686 irreducible k-points) on 4 vCPUs (Intel Xeon), summing to 13 s.", "Together these used 1.7 vCPU-hours."]}}